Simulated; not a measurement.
{"formula": "BiVS2", "space_group": "P-1", "property": "orbital make-up of the electronic states", "method": {"name": "r²SCAN, with Löwdin's projections of the states", "program": "our DFT code", "known_error": "In our tests on 61 crystals, our DFT code and VASP agreed within 0.05 eV on a centre and 1 point on a share nine times in ten, but another choice of orbitals often changes a share by 10 to 60% of itself, and typically moves a centre by 0.1 eV, or by 0.3 for an early metal's d and 0.7 for a metal's p."}, "notes": ["Our DFT code projects the states on free atoms' orbitals, made orthogonal by Löwdin's method, and our own script averages over energy, so counts and shares are approximate.", "A shell's centre is the mean energy of the middle 80% of its filled states, over all its element's atoms, and its marks are the means around their 10% and 90% points. Its count includes its share of the bonds, so a formally empty shell has one too.", "Energies are from the Fermi level, and states are counted down to −17 eV. A shell may have gaps between its marks, so its centre is a mean and needn't be a level. Weight in a distant band can pull a mark far out, and the centre too.", "Densities of states are of both spins, and are converged to about 5%, except beside narrow peaks and in dips. Those at the Fermi level are averaged over about 0.1 eV, so beside a steep edge they take in its tail.", "The rest of the states lies in shells that aren't named, such as most elements' outer s, or in no orbital, as between the atoms. Most metals' empty p shells aren't projected on, so their neighbours' counts and shares take in part of that weight.", "These states are calculated without spin–orbit coupling, which would split Bi 6p.", "The remaining notes are on the crystal's structure and ground state.", "Without a U, r²SCAN can turn an insulating sulfide or selenide with moments into a metal, as r²SCAN did GaV₄S₈ in our tests, though most such metals had no gap in HSE06 either.", "r²SCAN can give a metal moments that are too large, or that the real one lacks, and can choose the wrong order."], "values": {"filled_shells": {"Bi 6s": {"electrons_per_atom": 1.9, "centre_eV": -10.92, "lower_mark_eV": -13.3, "upper_mark_eV": -6.0}, "Bi 6p": {"electrons_per_atom": 2.7, "centre_eV": null, "lower_mark_eV": null, "upper_mark_eV": -0.7}, "V 3d": {"electrons_per_atom": 3.7, "centre_eV": -2.18, "lower_mark_eV": -5.8, "upper_mark_eV": -0.4}, "S 3p": {"electrons_per_atom": 4.7, "centre_eV": -3.57, "lower_mark_eV": -5.4, "upper_mark_eV": -1.7}}, "states_at_the_fermi_level_per_eV_per_atom": 0.27, "mean_states_per_eV_per_atom_in_ranges_from_the_fermi_level": {"−1.5 to 0 eV": 0.5, "−0.3 to 0 eV": 0.31, "0 to 0.3 eV": 0.36, "0 to 1.5 eV": 0.39}, "shares_at_the_fermi_level_percent": {"V 3d": 50, "Bi 6p": 29, "S 3p": 15, "Bi 6s": 3, "the rest": 3}, "states_at_the_fermi_level_per_eV_per_atom_of_its_element": {"Bi 6s": 0.03, "Bi 6p": 0.32, "V 3d": 0.54, "S 3p": 0.081}}, "structure": {"cell": {"a": 3.418, "b": 6.144, "c": 8.475, "alpha": 78.71, "beta": 88.47, "gamma": 89.93}, "sites": [["Bi", "2i", 0.1832, 0.2544, 0.4893], ["V", "2i", 0.2523, 0.7625, 0.0021], ["S", "2i", 0.2339, 0.375, 0.1565], ["S", "2i", 0.2563, 0.1299, 0.8304]], "relaxed_in": "r²SCAN", "starting_structure": "a calculated one from the Alexandria database"}, "ground_state": {"method": "r²SCAN", "program": "our DFT code", "energy_above_hull_meV_per_atom": 53, "magnetic_order": "antiferromagnetic"}, "notes_on_the_results": {"notes": ["Part of Bi 6p lies far down, among the s bands, which pull its lower mark down to −8.6 eV, and can pull its centre too, which comes out at −3.15 eV, so neither is given as a value.", "Within 1.5 eV of the Fermi level the density of states, per eV and atom and averaged over about 0.1 eV, is highest (1.00) at −0.50 eV. It stays above half of that from −0.88 to −0.28 eV. Within 1.5 eV of the Fermi level it is lowest (0.25) at −1.20 eV."]}, "run_times": {"this_property": ["Our DFT code, r²SCAN single point with density of states (16 atoms, 160 k-points, 912-point k-mesh for the density of states, spin-polarised): 2.7 min on 16 vCPUs (AMD EPYC)."]}}